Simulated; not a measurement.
{"formula": "SrO2", "space_group": "I4/mmm", "property": "relaxed structure and ground state", "method": {"name": "r²SCAN", "program": "VASP 6.6.1", "in_general": "The crystal is relaxed with density functional theory in VASP, a plane-wave PAW code, using r²SCAN, a meta-GGA functional, with spin. DFT starts from a learned potential's guess (PET-MAD or PET-OMat) where that lies near the starting structure, and from the starting structure too where the guess goes far. A few collinear magnetic orders are tried wherever a moment survives, and the relaxation keeps the starting symmetry unless such an order lowers it. All this is at 0 K, for perfectly ordered crystals, without zero-point energy, spin–orbit coupling, a Hubbard U or long-range dispersion forces. VASP gives the energies, forces and stresses, and our own optimiser moves the atoms and the cell, with the stress corrected for the finite cutoff."}, "structure": {"cell": {"a": 3.538, "c": 6.679}, "sites": [["Sr", "2a", 0, 0, 0], ["O", "4e", 0, 0, 0.3882]], "relaxed_in": "r²SCAN", "starting_structure": "a measured one from the Crystallography Open Database", "before_relaxation": {"space_group": "I4/mmm", "cell": {"a": 3.55, "c": 6.55}, "sites": [["Sr", "2a", 0, 0, 0], ["O", "4e", 0, 0, 0.397]]}}, "values": {"volume_Å3_per_atom": 13.93, "density_g_per_cm3": 4.75, "formation_energy_eV_per_atom": -2.093, "cohesive_energy_eV_per_atom": 4.56, "band_gap_eV": 3.5, "least_direct_gap_eV": 3.5, "magnetic_order": "none"}, "measured": ["Measured at an unlisted temperature: a = 3.550 Å and c = 6.550 Å (Zeitschrift für Kristallographie 92, 344, 1935; COD 1010114). Cells that old were often given in kX units, and so may be 0.2% too short. The relaxed volume is 1.3% larger. In the measured cell, the relaxed fractional coordinates put every atom within 0.06 Å of its measured place."], "notes_on_the_results": {"notes": ["Relaxed SrO₂: space group I4/mmm, 3 atoms in the primitive cell, 13.93 Å³ per atom, 4.75 g/cm³", "Neighbours: Sr has 10 O (2 at 2.59 and 8 at 2.61 Å). O has 1 O at 1.49 Å and 5 Sr (1 at 2.59 and 4 at 2.61 Å). The shortest Sr–Sr distance is 3.54 Å.", "Formation energy: −2.093 eV per atom, from fcc Sr (space group Fm-3m, ferromagnetic in r²SCAN, unlike the real metal; the moments lower it by about 8 meV per atom) and O₂ molecules.", "Cohesive energy: 4.56 eV per atom, from free atoms. The elements' own are Sr 1.79, O 2.81.", "Magnetism: no moments survive from a start with parallel spins.", "Band gap (r²SCAN): 3.50 eV, direct, at the zone-boundary point k = (0, 0, 1). Here k is in the reciprocal axes of the conventional cell."]}, "run_times": {"this_calculation": ["VASP, r²SCAN single point, 2 runs (3 atoms): 27 s (432 k-points) and 28 s (5×5×5 k-mesh, spin-polarised, light settings) on 4 vCPUs (AMD EPYC).", "The learned potential PET-OMat, finite-difference Hessian to precondition DFT's relaxation (3 atoms): 9 s on 4 vCPUs (Intel Xeon).", "VASP, r²SCAN relaxation (3 atoms, 5×5×5 k-mesh, 2 steps): 36 s on 4 vCPUs (AMD EPYC).", "VASP, r²SCAN single point with band energies (3 atoms, 200 k-points, bands at 124 k-points): 45 s on 4 vCPUs (AMD EPYC).", "Together these used 9.7 vCPU-minutes."]}}